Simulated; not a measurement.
{"formula": "LaAu2Ge2", "space_group": "P4/nmm", "property": "electric field gradients and quadrupole couplings", "method": {"name": "r²SCAN", "program": "dft", "known_error": "These runs use's own PAW data, which differ from the ground state's."}, "notes": ["The gradients are for atoms at rest. Vzz is the tensor's principal value of largest size. A coupling is the size of eQVzz/h, for the isotope's tabulated quadrupole moment Q (Stone, IAEA, INDC(NDS)-0833, 2021). A site's number counts its element's sites in the structure's order.", "Spin–orbit coupling is left out, which can move the gradients at and beside Au. In our tests it moved some heavy elements' by next to nothing, and Bi's in Bi₂Se₃ by over half."], "caution": "Some of these results are doubtful; see the notes after them.", "values": {"sites": {"La": {"Vzz_1e21_V_per_m2": 2.51, "asymmetry": 0.05, "isotope": "139La", "quadrupole_coupling_size_MHz": 12.5, "highest_NQR_line_MHz": 2.68}, "Au1": {"Vzz_1e21_V_per_m2": -12.9, "asymmetry": 0.01, "Vzz_axis": "along c", "isotope": "197Au", "quadrupole_coupling_size_MHz": 171, "highest_NQR_line_MHz": 85.3}, "Au2": {"Vzz_1e21_V_per_m2": -4.03, "asymmetry": 0.0, "Vzz_axis": "along c (towards a neighbouring Ge)", "isotope": "197Au", "quadrupole_coupling_size_MHz": 53.3, "highest_NQR_line_MHz": 26.7}, "Ge1": {"Vzz_1e21_V_per_m2": -7.92, "asymmetry": 0.02, "isotope": "73Ge", "quadrupole_coupling_size_MHz": 37.5, "highest_NQR_line_MHz": 6.26}, "Ge2": {"Vzz_1e21_V_per_m2": 0.72, "asymmetry": 0.11, "isotope": "73Ge", "quadrupole_coupling_size_MHz": 3.43, "highest_NQR_line_MHz": 0.571}}}, "structure": {"origin_choice": 2, "cell": {"a": 4.506, "c": 10.374}, "sites": [["La", "2c", 0.25, 0.25, 0.2488], ["Au", "2a", 0.75, 0.25, 0], ["Au", "2c", 0.25, 0.25, 0.6257], ["Ge", "2b", 0.75, 0.25, 0.5], ["Ge", "2c", 0.25, 0.25, 0.8678]], "relaxed_in": "r²SCAN", "starting_structure": "a calculated one from the Open Quantum Materials Database"}, "ground_state": {"method": "r²SCAN", "program": "dft", "energy_above_hull_meV_per_atom": 0, "magnetic_order": "none"}, "notes_on_the_results": {"notes": ["By Löwdin's projections in the DFT code, Au1's d orbitals hold 9.59 electrons, and dxy + dx²−y² − (dxz + dyz)/2 − dz² is +0.03, with z along the axis of Vzz; Au2's d orbitals hold 9.51 electrons, and dxy + dx²−y² − (dxz + dyz)/2 − dz² is +0.01, with z along the axis of Vzz. These counts move charge from anions to cations, so they compare only between sites with like neighbours, and to about 0.03 electron. A positive imbalance makes Vzz more positive, but uneven p orbitals, which aren't counted, often outweigh it.", "The gradient at Au1 and Au2 is less sure than the known error says. Those of linear gold(I) were 11 to 38% too small, and those of square-planar gold(III) up to 1.9 mm/s off, most of all where the measured one is near zero.", "At La, Ge1 and Ge2, a coarser mesh of k-points may change the gradient by up to a quarter, or by 0.04 × 10²¹ V/m² where it is small.", "The remaining notes are on the crystal's structure and ground state.", "The crystal's relaxation began in space group P2_1/m with 10 atoms in the primitive cell, and ended within 0.03 Å of the higher symmetry of space group P4/nmm."]}, "run_times": {"this_property": ["r²SCAN single point with electric field gradients (10 atoms, 1,872 k-points): 62 s on 16 vCPUs (Intel Xeon).", "r²SCAN single point with electric field gradients on a coarser k-mesh as a check (10 atoms, 864 k-points): 3.4 min on 4 vCPUs (Intel Xeon).", "r²SCAN single point (10 atoms, 432 k-points): 16 s on 16 vCPUs (AMD EPYC).", "Together these used 34 vCPU-minutes."]}}